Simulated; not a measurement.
{"formula": "Cs3Pr2ScSe6", "space_group": "C2/m", "property": "band gap", "method": {"name": "HSE06, without phonons or spin–orbit coupling", "program": "our DFT code", "known_error": "In our tests on six semiconductors with 4f electrons in the core, HSE06's gap was narrower than the measured one, mostly an edge of absorption, by 0.35 eV on average and by up to 0.6."}, "notes": ["HSE06's band edges were sought on its k-mesh, at points where the ground state's bands lie at or near their edges, and where its own levels pointed to a narrower gap. So a place that symmetry doesn't fix is usually taken from those bands, and is only rough.", "Real 4f levels can lie within the gap, and absorb light below it.", "Coordinates of k are in the reciprocal axes of the conventional cell.", "The remaining notes are on the crystal's structure and ground state.", "Pr is calculated as trivalent, with its 4f electrons held in the core, so their moment and levels are left out. Its PAW file is pslibrary's, regenerated with an added f projector that was set by agreement with VASP."], "values": {"band_gap_eV": 2.44, "gap_type": "indirect", "valence_top_at": "Γ", "conduction_bottom_at": "zone-boundary point k = (0, 1, 0)", "least_direct_gap_eV": 2.84, "least_direct_gap_at": "near k = (0.49, 0.35, −0.48)"}, "structure": {"cell": {"a": 7.389, "b": 12.795, "c": 8.672, "beta": 106.53}, "sites": [["Cs", "2a", 0, 0, 0], ["Cs", "4g", 0, 0.3278, 0], ["Pr", "4h", 0, 0.1662, 0.5], ["Sc", "2d", 0, 0.5, 0.5], ["Se", "4i", 0.2514, 0, 0.69], ["Se", "8j", 0.2183, 0.3441, 0.6871]], "relaxed_in": "r²SCAN+rVV10", "starting_structure": "a calculated one from the Alexandria database"}, "ground_state": {"method": "r²SCAN+rVV10", "program": "our DFT code", "energy_above_hull_meV_per_atom": 21, "band_gap_eV": 1.94, "magnetic_order_without_4f_moments": "none"}, "run_times": {"this_property": ["Our DFT code, HSE06 single point with band energies (12 atoms, 3×3×3 k-mesh, bands at 6 k-points): 2.4 min on 16 vCPUs (AMD EPYC)."]}}